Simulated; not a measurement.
{"formula": "SrMg3Zn2", "space_group": "C2/m", "property": "orbital make-up of the electronic states", "method": {"name": "r²SCAN, with Löwdin's projections of the states", "program": "our DFT code", "known_error": "In our tests on 61 crystals, our DFT code and VASP agreed within 0.05 eV on a centre and 1 point on a share nine times in ten, but another choice of orbitals often changes a share by 10 to 60% of itself, and typically moves a centre by 0.1 eV, or by 0.3 for an early metal's d and 0.7 for a metal's p."}, "notes": ["Our DFT code projects the states on free atoms' orbitals, made orthogonal by Löwdin's method, and our own script averages over energy, so counts and shares are approximate.", "A shell's centre is the mean energy of the middle 80% of its filled states, over all its element's atoms, and its marks are the means around their 10% and 90% points. Its count includes its share of the bonds, so a formally empty shell has one too.", "In our tests against measurement (in arXiv:1505.05245 and arXiv:2007.11150), r²SCAN put the d states of Zn and Cd 1.6 to 3.2 eV too high.", "Energies are from the Fermi level, and states are counted down to −17 eV. A shell may have gaps between its marks, so its centre is a mean and needn't be a level. Weight in a distant band can pull a mark far out, and the centre too.", "Densities of states are of both spins, and are converged to about 5%, except beside narrow peaks and in dips. Those at the Fermi level are averaged over about 0.1 eV, so beside a steep edge they take in its tail.", "The empty d shell of Sr is projected on for the shares, and not for the counts.", "The d shell of Sr is wide enough to take in part of the neighbours' states, so its weight at the Fermi level can be too high."], "caution": "Some of these results are doubtful; see the notes after them.", "structure": {"cell": {"a": 16.797, "b": 4.551, "c": 8.437, "beta": 116}, "sites": [["Sr", "4i", 0.1512, 0, 0.0695], ["Mg", "4i", 0.0385, 0, 0.3621], ["Mg", "4i", 0.3178, 0, 0.5552], ["Mg", "4i", 0.4054, 0, 0.3174], ["Zn", "4i", 0.1901, 0, 0.6813], ["Zn", "4i", 0.4836, 0, 0.8442]], "relaxed_in": "r²SCAN", "starting_structure": "a calculated one from the Alexandria database"}, "values": {"filled_shells": {"Zn 3d": {"electrons_per_atom": 10.0, "centre_eV": -7.34, "lower_mark_eV": -7.6, "upper_mark_eV": -7.2}}, "states_at_the_fermi_level_per_eV_per_atom": 0.54, "mean_states_per_eV_per_atom_in_ranges_from_the_fermi_level": {"−1.5 to 0 eV": 0.45, "−0.3 to 0 eV": 0.53, "0 to 0.3 eV": 0.51, "0 to 1.5 eV": 0.41}, "shares_at_the_fermi_level_percent": {"Sr 4d": 33, "the rest": 66}, "states_at_the_fermi_level_per_eV_per_atom_of_its_element": {"Sr 4d": 1.09, "Zn 3d": 0.006}}, "ground_state": {"method": "r²SCAN", "program": "our DFT code", "energy_above_hull_meV_per_atom": 19, "magnetic_order": "none"}, "notes_on_the_results": {"notes": ["Within 1.5 eV of the Fermi level the density of states, per eV and atom and averaged over about 0.1 eV, is highest (0.54) at −0.05 eV. Within 1.5 eV of the Fermi level it is lowest (0.28) at +1.20 eV.", "The rest of the states lies in shells that aren't named, such as most elements' outer s, or in no orbital, as between the atoms. At the Fermi level it is so large that the named shells are a poor description. Most metals' empty p shells aren't projected on, so their neighbours' counts and shares take in part of that weight.", "The remaining notes are on the crystal's structure and ground state.", "Another structure of this formula, one from Alexandria in space group P6/mmm, lies 19 meV per atom below the crystal."]}, "run_times": {"this_property": ["Our DFT code, r²SCAN single point with density of states, 2 runs (12 atoms, 320 k-points, 2,025-point k-mesh for the density of states): 71 to 79 s each on 16 vCPUs (AMD EPYC).", "Of these, the runs added for the analysis of the shells (methods run: r²SCAN) used 21 vCPU-minutes.", "Of these, the runs added for the analysis of the Fermi level (methods run: r²SCAN) used 19 vCPU-minutes.", "A calculation may also rest on runs that weren't added for it."]}}